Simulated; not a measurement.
{"formula": "BaCoZn3", "space_group": "Pm-3m", "property": "magnetic moments under pressure", "method": {"name": "r²SCAN, from cells of slightly less and more volume with the shape and atoms relaxed, at 0 K", "program": "dft", "known_error": "In our tests of r²SCAN on three strongly magnetic metals, the net moment's fall with pressure was within 12% of the measured one in two of them, but three times too small in YFe₂, and in 29 crystals whose d ln m/d ln V was 1 or more, another meta-GGA found no magnetic order in half, and typically differed by a factor of two in the rest."}, "notes": ["The remaining notes are on the crystal's structure and ground state.", "r²SCAN puts the magnetic metals Cr, Fe and Co too low in energy beside many of their compounds, so one that has been made can seem unstable, most of all where that element is among its competing phases.", "r²SCAN can give a metal moments that are too large, or that the real one lacks, and can choose the wrong order."], "values": {"log_moment_slope_with_log_volume": 3.09, "hydrostatic_bulk_modulus_GPa": 60.1}, "structure": {"cell": {"a": 4.724}, "sites": [["Ba", "1a", 0, 0, 0], ["Co", "1b", 0.5, 0.5, 0.5], ["Zn", "3c", 0, 0.5, 0.5]], "relaxed_in": "r²SCAN", "starting_structure": "a calculated one from the Alexandria database"}, "ground_state": {"method": "r²SCAN", "program": "dft", "energy_above_hull_meV_per_atom": 132, "magnetic_order": "antiferromagnetic"}, "notes_on_the_results": {"notes": ["With 2% less and more volume (steps of 0.02 in ln V), and the shape and atoms relaxed, in the same magnetic order, the pressure changes by +1.26 and −1.15 GPa, which is a bulk modulus of 60.1 GPa.", "The integral of the spin density's size, which is 0.28 μB per atom, changes by −6.47% when squeezed and by +5.88% when stretched, so d ln m/d ln V is 3.09."]}, "run_times": {"this_property": ["r²SCAN relaxation in a fixed cell, 3 runs (10 atoms, 432 k-points, spin-polarised, 1 step): 6 to 9 s each on 16 vCPUs, summing to 23 s."]}}